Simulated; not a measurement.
{"formula": "CsAtO3", "space_group": "R3m", "property": "refractive index and optical absorption", "method": {"name": "r²SCAN by independent particles, moved to HSE06's gap, without excitons, local fields, phonons or spin–orbit coupling", "program": "dft", "known_error": "In our tests on 54 crystals with direct gaps over 1.2 eV, it missed the refractive index measured below the gap by 3% on average, while Abbe numbers were about a quarter too high, and absorption near the edge was often only half the measured."}, "notes": ["If p, d or f levels of At form a band edge, spin–orbit coupling mixes them, which can shrink the spread between polarisations.", "The onsets share the error of HSE06's gap. We have no test against measurement on compounds of Po or At, and in our tests on 56 of Tl, Pb or Bi, HSE06 without spin–orbit coupling missed the measured gap by 0.5 eV on average, and was usually too wide.", "Coordinates of k are in the reciprocal axes of the conventional cell.", "The remaining notes are on the crystal's structure and ground state.", "Nearly all the compounds of At from which the hull is built are copies of like elements' compounds, so a missing competing phase is likelier than usual.", "Spin–orbit coupling, left out unless a result names it, is strong in At. In our r²SCAN tests it raised four astatides' formation energies by 0.2 eV per At atom, lowered KAtF₄'s by as much, and narrowed the astatides' gaps by up to 0.9 eV.", "The gap in r²SCAN is typically 20 to 30% too narrow, by our tests.", "With spin–orbit coupling a gap in r²SCAN is usually too narrow, so it needn't be nearer the real one than the gap without."], "caution": "Some of these results are doubtful; see the notes after them.", "values": {"refractive_index_at_long_wavelengths": 2.1, "electronic_permittivity": 4.4, "refractive_index_at_589_nm": 2.19, "refractive_index_at_589_nm_by_polarisation": {"across c": 2.26, "along c": 2.05}, "birefringence_at_long_wavelengths": 0.17, "birefringence_at_589_nm": 0.208, "abbe_number": 14, "onset_of_direct_absorption_at_1_per_μm_eV": 3.24, "onset_above_band_gap_eV": 0.01, "onset_of_direct_absorption_at_10_per_μm_eV": 3.8, "direct_absorption_at_589_nm_per_μm": 0, "efficiency_of_an_ideal_solar_cell_0.5_μm_thick_by_direct_absorption_percent": 2.6}, "structure": {"cell": {"a": 6.51, "c": 7.967}, "sites": [["Cs", "3a", 0, 0, 0], ["At", "3a", 0, 0, 0.4853], ["O", "9b", 0.1488, 0.8512, 0.3625]], "relaxed_in": "r²SCAN", "starting_structure": "a guess, made by putting other elements into another crystal's structure, with its cell estimated from like compounds, by learned potentials and a fit to DFT's volumes"}, "ground_state": {"method": "r²SCAN", "program": "dft", "energy_above_hull_meV_per_atom": 0, "magnetic_order": "none"}, "notes_on_the_results": {"notes": ["Every transition is moved up by 0.59 eV, which makes the least direct gap 3.22 eV, as in HSE06. That is also its band gap.", "The transition across r²SCAN's least direct gap, at the zone-boundary point k = (0, 1, 0.5), is allowed: its Kane energy 2|p|²/m is 4.63 eV, as a mean over polarisations (6.9 across c and 0.00 along c). That is summed over the 2 transitions within about 0.03 eV of the lowest.", "Some polarisation reaches 1 per μm at 3.23 eV, and at 3.42 eV all of them do, a spread of 0.19 eV. By axis, it is first reached at 3.23 eV across c and 3.42 eV along c.", "Up to 10 eV, the mean ε₂, smoothed by 0.1 eV, has peaks of 4.5 at 4.7 eV and 3.9 at 7.4 eV.", "Spin–orbit coupling, which is left out, narrows the least direct gap by 0.91 eV, and may move the onsets by as much. The Abbe number would be lower, with the edge so near to blue light. A solar cell's efficiency could be far from this one."]}, "run_times": {"this_property": ["HSE06 single point with band energies (5 atoms, 108 k-points, bands at 1 k-point): 22 s on 16 vCPUs (Intel Xeon).", "r²SCAN single point with independent-particle optics, 2 runs (5 atoms, 196 k-points): 13 s (1 k-point for the optics, 10 empty bands) and 2.4 min (20 empty bands, k·p interpolation between the k-points) on 4 vCPUs (Intel Xeon).", "Together these used 16 vCPU-minutes."]}}